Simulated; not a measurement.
{"formula": "Sr8Bi4OF2", "space_group": "I4/mmm", "property": "dielectric response", "method": {"name": "r²SCAN perturbation theory for the field, and r²SCAN+rVV10 finite displacements for the vibrations, at 0 K", "program": "dft", "known_error": "In our tests against measurements, in r²SCAN, electronic permittivities of main-group and closed-shell compounds were typically 4% too high (65 crystals)."}, "notes": ["In our tests on crystals that have gaps under 1.5 eV and no Pb or Bi, the electronic permittivity was up to 40% off.", "The indices and the reflectance, at normal incidence, hold well below the gap and above the vibrations, and the polarisability is by Clausius and Mossotti's relation. A single permittivity is a mean over directions, and the single index and the reflectance follow from the mean electronic permittivity. The principal indices are listed lowest first, and the birefringence is their spread.", "Tensors have x along a and y in the plane of a and b, and a Born tensor is that of the atom at its site's listed position, with a row for each direction of the field. An element's sites are numbered in the structure's order.", "The listed frequencies are harmonic, at Γ and transverse, with each degenerate set given once, and a negative one is imaginary. Stability away from Γ wasn't calculated.", "The remaining notes are on the crystal's structure and ground state.", "Without spin–orbit coupling, the gap in r²SCAN+rVV10 of a compound of Pb, Bi or Po can be far wider than the real one, as it is in PbTe and Bi₂Te₃.", "With spin–orbit coupling a gap in r²SCAN+rVV10 is usually too narrow, so it needn't be nearer the real one than the gap without."], "caution": "Some of these results are doubtful; see the notes after them.", "values": {"static_permittivity": null, "electronic_permittivity": 7.61, "ionic_permittivity": null, "refractive_index": 2.76, "principal_refractive_indices": [2.659, 2.806, 2.806], "birefringence": 0.147, "reflectance_below_the_gap": 0.219, "electronic_polarisability_Å3_per_formula_unit": 72.9, "static_permittivity_tensor": null, "electronic_permittivity_tensor": [[7.88, 0, 0], [0, 7.88, 0], [0, 0, 7.07]], "born_charges_e": [{"site": "Sr1", "mean": 2.22, "tensor": [[2.59, 0, 0], [0, 2.04, 0], [0, 0, 2.04]]}, {"site": "Sr2", "mean": 2.59, "tensor": [[2.3, 0, 0], [0, 2.3, 0], [0, 0, 3.17]]}, {"site": "Sr3", "mean": 2.29, "tensor": [[2.42, 0, 0], [0, 2.42, 0], [0, 0, 2.03]]}, {"site": "Sr4", "mean": 2.37, "tensor": [[2.51, 0, 0], [0, 2.51, 0], [0, 0, 2.09]]}, {"site": "Bi1", "mean": -2.79, "tensor": [[-2.84, 0, 0], [0, -2.84, 0], [0, 0, -2.7]]}, {"site": "Bi2", "mean": -2.93, "tensor": [[-3.03, 0, 0], [0, -3.03, 0], [0, 0, -2.73]]}, {"site": "O", "mean": -3.13, "tensor": [[-3.43, 0, 0], [0, -3.43, 0], [0, 0, -2.53]]}, {"site": "F", "mean": -2.19, "tensor": [[-1.96, 0, 0], [0, -1.96, 0], [0, 0, -2.65]]}], "infrared_active_frequencies_cm-1": [-36, 28, 67, 76, 85, 91, 96, 103, 107, 159, 162, 193, 220, 302, 303], "permittivity_that_each_adds": null, "other_optical_frequencies_cm-1": [38, 55, 63, 67, 85, 85, 93, 99, 112, 142, 149, 190, 268], "highest_polar_longitudinal_frequency_cm-1": 325}, "structure": {"cell": {"a": 4.954, "c": 36.17}, "sites": [["Sr", "4c", 0, 0.5, 0], ["Sr", "4d", 0, 0.5, 0.25], ["Sr", "4e", 0, 0, 0.0823], ["Sr", "4e", 0, 0, 0.34], ["Bi", "4e", 0, 0, 0.1778], ["Bi", "4e", 0, 0, 0.4328], ["O", "2a", 0, 0, 0], ["F", "4e", 0, 0, 0.2711]], "relaxed_in": "r²SCAN+rVV10", "starting_structure": "a calculated one, made by putting other elements into a structure from the Materials Project or the Crystallography Open Database and relaxing it with the learned potential PET-OMat"}, "ground_state": {"method": "r²SCAN+rVV10", "program": "dft", "energy_above_hull_meV_per_atom": 18, "magnetic_order": "none"}, "notes_on_the_results": {"notes": ["The least direct gap is only 1.24 eV in r²SCAN+rVV10, whose gaps are usually too narrow, and spin–orbit coupling is left out, so the electronic permittivity and the figures that follow from it may be far off.", "The static permittivity is too unsure to count as a result. A vibration at Γ is imaginary, at 36i cm⁻¹, so in r²SCAN+rVV10 the crystal would distort, unless zero-point motion or heat holds it. The ions' response holds only at a minimum. Moving the atoms along the vibration at 36i cm⁻¹ would lower the space group to I4mm. From the electrons and the real vibrations alone, the static permittivity would be 17.8 in the plane of a and b and 13.2 along c, with a mean of 16.3. That leaves out a polar vibration that came out imaginary or at zero, so a real crystal's value may be far higher for a field along that vibration's dipole.", "The lowest optical vibration's kinetic energy is 56% Sr and 40% O, and the highest one's 92% O.", "By site, the lowest vibration's kinetic energy is 40% O, 31% Sr3 and 20% Sr1.", "The structure's symmetry forbids piezoelectricity."]}, "run_times": {"this_property": ["r²SCAN+rVV10 finite-difference Γ-point phonons with their ground state (15 atoms, 49 k-points): 17 min on 4 vCPUs (AMD EPYC 7R43).", "r²SCAN+rVV10 finite-difference Γ-point phonons with their ground state (15 atoms, 200 k-points): 4.5 min on 16 vCPUs (AMD EPYC).", "r²SCAN DFPT permittivity and Born charges with their ground state (15 atoms, 49 k-points, 200-point k-mesh for the density and further k-points of its own for the field's response): 95 s on 16 vCPUs (AMD EPYC).", "Together these used 2.8 vCPU-hours."]}}